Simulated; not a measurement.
{"formula": "HfZr3N4", "space_group": "R-3m", "property": "surface energy and work function", "of": {"face": "(0 0 0 1)", "termination": "half a plane of Hf, with N at 1.27 Å beneath it as cut"}, "method": {"name": "r²SCAN on a slab", "program": "dft", "known_error": "In our r²SCAN tests, work functions were 0.2 eV too low on average and up to 0.7 (37 faces of 16 crystals), and five elements' mean surface energies within 21% of measurement; compounds' are untested."}, "notes": ["The surface stress is rough: in our test on one face of a metal, it went from 0.8 to 1.9 N/m with the mesh and the thickness.", "The cut leaves half of one plane on each side, and a face that ends in a whole plane can have very different values.", "The cut breaks 33.2 Hf–N (2.25 Å), 33.2 Hf–Zr (3.23 Å) and 22.1 Hf–Hf (3.23 Å) bonds per nm², for the two new faces together.", "The slab is bare and stoichiometric. A learned potential (PET-OMat) chose its cut and starting positions, from which r²SCAN relaxed it. A reconstruction may have been missed, and no other thickness was tried.", "The values leave out spin–orbit coupling."], "values": {"surface_energy_J_per_m2": 2.99, "work_function_eV": 4.19, "tensile_surface_stress_averaged_over_directions_N_per_m": 0.3, "outer_atoms_move_out_from_slab_middle_A": {"Hf": -0.23}}, "structure": {"cell": {"a": 3.231, "c": 31.705}, "sites": [["Hf", "3a", 0, 0, 0], ["Zr", "3b", 0, 0, 0.5], ["Zr", "6c", 0, 0, 0.2501], ["N", "6c", 0, 0, 0.1249], ["N", "6c", 0, 0, 0.3733]], "relaxed_in": "r²SCAN", "starting_structure": "a calculated one from the Alexandria database", "slab": {"atoms": 16, "thickness_A": 10.6, "surface_cell": {"a": 3.23, "b": 5.6, "gamma": 90.0}}}, "ground_state": {"method": "r²SCAN", "program": "dft", "energy_above_hull_meV_per_atom": 33, "magnetic_order": "none"}, "notes_on_the_results": {"notes": ["Another cut of this face gives 2.92 J/m²."]}, "run_times": {"this_property": ["The learned potential PET-OMat, first guess at the structure, which DFT may not use (8 atoms): 9 s on 4 vCPUs (AMD EPYC).", "The learned potential PET-OMat, screening and relaxations of candidate slabs, 3 runs (at most 112 atoms): from 24 s (1 face) to 3.8 min (14 faces) on 16 vCPUs (AMD EPYC), summing to 5.0 min.", "r²SCAN relaxation in a fixed cell (40 atoms, 36 k-points, cell with vacuum, 8 steps): 38 s on 16 vCPUs (AMD EPYC).", "r²SCAN single point, 2 runs: 2.1 min (8 atoms, 2,465 k-points) and 2.2 min (40 atoms, 85 k-points, cell with vacuum) on 4 vCPUs (Intel Xeon 6975P-C).", "r²SCAN relaxation in a fixed cell, 5 runs (cell with vacuum): from 18 s (16 atoms, 84 k-points, 5 steps) to 3.1 min (64 atoms, 24 k-points, 7 steps) on 16 vCPUs (AMD EPYC), summing to 8.0 min.", "r²SCAN single point, 8 runs: from 18 s (16 atoms, 170 k-points, cell with vacuum) to 3.6 min (64 atoms, 54 k-points, cell with vacuum) on 16 vCPUs (AMD EPYC), summing to 10 min.", "Together these used 6.6 vCPU-hours.", "These runs were for 6 cuts of its faces together."]}}